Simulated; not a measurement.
{"fragment": "SiHN(CH3)2", "formula": "SiC2H7N", "face": "HfSi(210)", "about": "Part of a network of reactions for the thermal atomic layer deposition of HfSi on itself. The slab was cut from the crystal at rev-vdW-DF2's lattice (a = 6.878, b = 3.778, c = 5.234 Å), and is 6.0 Å thick, with its lowest 42% of atoms held and Si outermost. In rev-vdW-DF2 it had the lowest surface energy of 39 endings of 9 low-index faces that aren't polar, each in its smallest cell, at chemical potentials midway between those of the film's equilibria with its two neighbouring solids. In rev-vdW-DF2's tests of this slab with Cl, CO and an adatom, a finer k-mesh than the energies' moved an energy of adsorption by up to 0.004 eV (0.2%), a wider cell (where the site was the same) by 0.009 eV (0.5%), and more held layers by 0.07 eV (4.1%), where the percentages are of those energies' mean size.", "method": "Plane-wave PAW DFT. rev-vdW-DF2 made the structures and vibrations, from starts that learned potentials proposed, and r²SCAN+rVV10, optB88-vdW and RPBE are single points on those structures. optB88-vdW is close kin to rev-vdW-DF2, so their agreement shows little, and RPBE has no dispersion, so it binds large fragments too weakly. A star marks what is adsorbed. Each fragment is alone in its cell on a clean face, where a film that grows is crowded and rough. Energies are electronic, with no zero-point energy unless they say so. The slab is Hf24Si24, with its lowest 20 atoms held, in a cell of 1.07 nm² by 22.5 Å, with a dipole correction. Its k-mesh is 2×2 shifted for structures and 3×3 for energies, which are extrapolated from a Gaussian smearing of 0.2 eV. Each energy had a search for lower electronic states. rev-vdW-DF2's also tested for a magnet, and the other methods have spin only where it found one. Free molecules and solids were relaxed in rev-vdW-DF2 too, in cells and meshes of their own, and each method has one cutoff for them and the slab. Atoms count as bonded within 1.22 times the sum of their covalent radii plus 0.1 Å, and hollows of different stacking aren't told apart. Wavenumbers are with the slab held still, so by the reduced mass the stretch of a bond to one of its atoms is too low, by up to about half where that atom is much the lighter.", "search": "The learned potential PET-MAD relaxed 112 starts, which were made by docking it at random sites. It then tried 64 changes to the lowest. Another learned potential relaxed 144 more starts. DFT relaxed 4 of the proposed structures.", "known_errors": ["Against 9 binding energies of H, O and small molecules on Ru, Rh and Ir, derived from measurements, the mean absolute error was 0.33 eV (29% of the mean size) in rev-vdW-DF2, 0.49 (43%) in r²SCAN+rVV10, 0.33 (29%) in optB88-vdW and 0.29 (25%) in RPBE. In rev-vdW-DF2, all of them were too strong. RPBE's error is mostly that of NH₃ and two alkanes, which it binds too weakly or not at all. In rev-vdW-DF2, 7 differences between them of over 0.2 eV (0.61 on average) were 25% off, and 100% had the right sign. So rev-vdW-DF2 missed our pass mark (0.2 eV and 25%, with differences under 50% off and 85% right in sign). Trends between faces are barely tested. No measured case had a halogen, a precursor or a large ligand, or was on Mo or a compound.", "A random 75 early fragments were searched again, about three times as hard and from another seed. In rev-vdW-DF2 that found a state over 0.1 eV lower (3% of a mean formation energy) in 6 of them, by at most 0.8 eV. The larger ones among them had had about 50 to 65 starts on PET-MAD, where later ones have 112."], "first_starts_that_became_something_else_on_PET-MAD": {"SiN(CH3)2* + H*": 1}, "formation_energy_eV": {"reaction": "2 CH4(g) + NH3(g) + SiH4(g) → SiHN(CH3)2* + 4 H2(g)", "rev-vdW-DF2": 0.12, "r²SCAN+rVV10": 0.35, "optB88-vdW": 0.11, "RPBE": 1.6, "range": "1.49 eV, 273% of their mean size (0.24 eV without RPBE)", "signs": "agree"}, "in_rev-vdW-DF2": {"bonded": "N to 1 Hf; Si to 2 Hf and 1 Si", "bonds_to_the_slab_Å": {"N5–Hf(s)": [2.31], "Si10–Si(s)": [2.44], "Si10–Hf(s)": [2.66, 2.95]}, "own_bonds_Å": {"C1–N5": 1.48, "N5–C6": 1.48, "N5–Si10": 1.88, "Si10–H11": 1.51}, "bader_charge_e": -0.39, "bader_charges_e": {"C1": 0.29, "N5": -1.39, "C6": 0.29, "Si10": 0.98}, "work_function_eV": {"clean": 4.4, "with_it": 3.91}, "d_band_centre_of_the_bonded_atoms_when_clean_eV": 1.42, "largest_move_of_a_slab_atom_Å": 0.19, "wavenumbers_cm-1": "78 100 140 183 191 228 246 284 314 352 410 429 530 757 895 1012 1077 1097 1137 1204 1382 1409 1421 1430 1439 1447 2020 2891 2899 2958 2964 3010 3019", "poses_and_their_eV_above_it_on_the_structures_mesh": [["N to 1 Hf; Si to 2 Hf and 1 Si", 0.0], ["N to 1 Hf; Si to 2 Hf and 1 Si", 0.06], ["N to 1 Hf; Si to 3 Hf and 1 Si; H to 1 Hf", 0.22], ["N to 1 Hf; Si to 2 Hf and 1 Si", 0.27]], "structure_Å": "C1 0.00 0.00 2.65; H2 -0.67 -0.88 2.68; H3 0.20 0.33 3.69; H4 -0.51 0.80 2.11; N5 1.27 -0.35 1.98; C6 1.98 -1.36 2.80; H7 2.92 -1.66 2.31; H8 2.21 -0.96 3.80; H9 1.34 -2.26 2.91; Si10 2.28 1.17 1.53; H11 3.17 1.28 2.75; Hf(s) 1.25 -0.94 -0.26; Hf(s) 1.88 2.31 -0.84; Si(s) 3.80 0.07 -0.03"}, "run_times": ["a search for a fragment's poses with the learned potential PET-MAD (59 atoms): 379 s on 16 vCPUs (Intel Xeon).", "relaxations with a learned potential, and not DFT (59 atoms): 15 s on one shared H100.", "rev-vdW-DF2 relaxation of a slab, 5 runs (48 to 59 atoms): 54 to 119 s each on 16 vCPUs (AMD EPYC, Intel Xeon).", "rev-vdW-DF2 single point on a slab, with a search for lower electronic states, 3 runs (48 to 59 atoms): 25 to 249 s each on 16 vCPUs (AMD EPYC, Intel Xeon).", "r²SCAN+rVV10 single point on a slab, with a search for lower electronic states, 2 runs (48 to 59 atoms): 90 to 99 s each on 16 vCPUs (AMD EPYC).", "optB88-vdW single point on a slab, with a search for lower electronic states, 2 runs (48 to 59 atoms): 50 to 78 s each on 16 vCPUs (AMD EPYC, Intel Xeon).", "RPBE single point on a slab, with a search for lower electronic states, 2 runs (48 to 59 atoms): 24 to 73 s each on 16 vCPUs (AMD EPYC).", "rev-vdW-DF2 force constants of an adsorbate by finite differences in the DFT code, 2 runs (59 atoms): 350 to 455 s each on 16 vCPUs (AMD EPYC)."]}